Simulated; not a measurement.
{"formula": "Ra2ZrTiO6", "space_group": "Fm-3m", "property": "relaxed structure and formation energy", "method": {"name": "r²SCAN", "program": "dft", "known_error": "On oxides and halides in our tests, it missed measured formation enthalpies by 0.07 eV per atom and volumes by 1% on average."}, "notes": ["A learned potential took the relaxation's first steps, and DFT finished it. No distortion of lower symmetry was looked for, except any that an order of spins or orbitals brings, so the crystal may be unstable against one.", "The values with spin–orbit coupling rest on a further run, with no atom moved. All the others leave it out.", "The hull is built from a list of measured and predicted phases of these elements, in the same method. Most of those were relaxed by a learned potential and then loosely by DFT, which in a few left the potential's cell as it was.", "In our tests the cohesive energies of 22 transition metals missed by 0.4 eV per atom on average, and a compound carries its elements' errors in proportion.", "Our list of phases has no other structure of this formula, so none was compared.", "Nearly all the compounds of Ra from which the hull is built are copies of like elements' compounds, so a missing competing phase is likelier than usual.", "Radium has no stable isotope, so this crystal is radioactive.", "The gap in r²SCAN is typically 20 to 30% too narrow, by our tests.", "With spin–orbit coupling a gap in r²SCAN is usually too narrow, so it needn't be nearer the real one than the gap without."], "structure": {"cell": {"a": 8.286}, "sites": [["Ra", "8c", 0.25, 0.25, 0.25], ["Zr", "4a", 0, 0, 0], ["Ti", "4b", 0.5, 0.5, 0.5], ["O", "24e", 0.2572, 0, 0]], "relaxed_in": "r²SCAN", "before_relaxation": {"source": "a guess, made by putting other elements into another crystal's structure, with its cell estimated from like compounds, by learned potentials and a fit to DFT's volumes", "space_group": "Fm-3m", "cell": {"a": 8.295}, "sites": [["Ra", "8c", 0.25, 0.25, 0.25], ["Zr", "4a", 0, 0, 0], ["Ti", "4b", 0.5, 0.5, 0.5], ["O", "24e", 0.2564, 0, 0]]}}, "values": {"formation_energy_eV_per_atom": -3.396, "energy_above_hull_meV_per_atom": 9, "cohesive_energy_eV_per_atom": 6.43, "band_gap_eV": 2.78, "gap_is_direct": true, "least_direct_gap_eV": 2.78, "density_g_per_cm3": 8.02, "volume_Å3_per_atom": 14.22, "magnetic_order": "none", "formation_energy_with_spin_orbit_eV_per_atom": -3.395, "band_gap_with_spin_orbit_eV": 2.68, "least_direct_gap_with_spin_orbit_eV": 2.68, "dimensions_of_bonding": 3, "is_polar": false, "nearest_neighbours_Å": {"Ti–O": 2.01, "Zr–O": 2.13, "Ra–O": 2.93}, "neighbours": {"Ra": "12 O at 2.93 Å [RaO₁₂ cuboctahedron]", "Zr": "6 O at 2.13 Å [ZrO₆ octahedron]", "Ti": "6 O at 2.01 Å [TiO₆ octahedron]", "O": "1 Ti at 2.01 Å, 1 Zr at 2.13 Å (Ti–O–Zr 180°) and 4 Ra at 2.93 Å"}, "shortest_distances_of_other_pairs_Å": {"Ra–Zr": 3.59, "Ra–Ti": 3.59}, "lowest_mixture_of_other_formulas": [{"formula": "RaTiO3", "space_group": "Amm2", "share_of_atoms": 0.5, "formation_energy_eV_per_atom": -3.29, "structure_is_by_analogy": true}, {"formula": "RaZrO3", "space_group": "Pm-3m", "share_of_atoms": 0.5, "formation_energy_eV_per_atom": -3.519, "structure_is_by_analogy": true}], "energy_above_that_mixture_meV_per_atom": 9}, "notes_on_the_results": {"notes": ["Through its 12 O, Ra shares faces with 6 Ra, 4 Zr and 4 Ti, and corners with 12 Ra. Through its 6 O, Zr shares faces with 8 Ra, and corners with 6 Ti. Through its 6 O, Ti shares faces with 8 Ra, and corners with 6 Zr.", "The formation energy is relative to bcc Ra, ω-Zr (lower in r²SCAN than its usual form), ω-Ti (lower in r²SCAN than its usual form) and O₂ molecules.", "The relaxed crystal is itself among the listed phases, one built by analogy with a form of Ba₂ZrTiO₆.", "No moments survive from a start with parallel spins.", "The band gap is direct, at Γ."]}, "run_times": {"relaxation_and_ground_state": ["The learned potential PET-MAD, first guess at the structure, which DFT may not use (10 atoms): 12 s on 4 vCPUs (AMD EPYC).", "r²SCAN single point, 3 runs (10 atoms): from 5 s (4×4×4 k-mesh) to 24 s (4×4×4 k-mesh, spin-polarised) on 4 vCPUs (Intel Xeon), summing to 37 s.", "r²SCAN relaxation (10 atoms, 4×4×4 k-mesh, 5 steps): 20 s on 4 vCPUs (Intel Xeon).", "r²SCAN single point with band energies, 2 runs (10 atoms, 4×4×4 k-mesh): 8 s (bands at 2 k-points) and 9 s (bands at 32 k-points) on 4 vCPUs (Intel Xeon).", "r²SCAN+SOC single point with band energies (10 atoms, 4×4×4 k-mesh, bands at 6 k-points): 36 s on 4 vCPUs (Intel Xeon).", "r²SCAN+SOC single point with band energies (10 atoms, 4×4×4 k-mesh, with a search for the band edges over many further k-points): 29 s on 16 vCPUs (Intel Xeon).", "Together these used 16 vCPU-minutes."]}}